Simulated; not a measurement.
{"formula": "Li3FeHP2O8", "space_group": "P-1", "property": "relaxed structure and formation energy", "method": {"name": "r²SCAN+U (U = 2.5 eV on Fe)", "program": "dft", "known_error": "On oxides and halides with a U in our tests, it missed measured formation enthalpies by 0.03 eV per atom and volumes by 1% on average. Its competing phases and elements may have used any of our builds. Put on one zero, their energies agreed within 0.13 meV per atom in nine of ten, but about one magnetic run in fifty ended in another state."}, "notes": ["A learned potential took the relaxation's first steps, and DFT finished it. No distortion of lower symmetry was looked for, except any that an order of spins or orbitals brings, so the crystal may be unstable against one.", "The hull is built from a list of measured and predicted phases of these elements, in the same method. Most of those were relaxed by a learned potential and then loosely by DFT, which in a few left the potential's cell as it was.", "The energies of the metals with a U, and of O₂, F₂ and Cl₂, each have a shift that is fitted to measured formation enthalpies.", "A label such as Li1 counts that element's sites, in the structure's order.", "The formation energy is relative to bcc Li, Fe's fitted energy, H₂ molecules, black P (measured enthalpies usually start from red P or else from white P, which lies higher) and O₂'s fitted energy.", "Our list of phases has no other structure of this formula, so none was compared.", "The relaxed crystal is itself among the listed phases, one from the Materials Project.", "Its gap is called direct or indirect in the zone of the magnetic cell, which is twice as large as the crystal's primitive cell and folds its bands.", "In our tests on oxides, the gap in r²SCAN with a U missed measured ones by 0.5 eV on average, and was about as often too wide as too narrow.", "r²SCAN+U can choose the wrong magnetic order, or give one to a crystal that really has none."], "caution": "Some of these results are doubtful; see the notes after them.", "structure": {"cell": {"a": 4.963, "b": 5.016, "c": 6.173, "alpha": 88.82, "beta": 89.61, "gamma": 67.66}, "sites": [["Li", "1a", 0, 0, 0], ["Li", "2i", 0.379, 0.2225, 0.7452], ["Fe", "1b", 0, 0, 0.5], ["H", "1c", 0, 0.5, 0], ["P", "2i", 0.3582, 0.3598, 0.2531], ["O", "2i", 0.216, 0.2953, 0.0433], ["O", "2i", 0.2391, 0.2484, 0.4492], ["O", "2i", 0.2742, 0.6876, 0.2608], ["O", "2i", 0.3123, 0.8094, 0.7637]], "relaxed_in": "r²SCAN+U (U = 2.5 eV on Fe)", "before_relaxation": {"source": "a calculated one from the Materials Project", "space_group": "P-1", "cell": {"a": 4.934, "b": 4.998, "c": 6.153, "alpha": 88.86, "beta": 89.44, "gamma": 67.86}, "sites": [["Li", "1a", 0, 0, 0], ["Li", "2i", 0.3783, 0.2209, 0.7442], ["Fe", "1b", 0, 0, 0.5], ["H", "1c", 0, 0.5, 0], ["P", "2i", 0.3587, 0.3593, 0.2525], ["O", "2i", 0.2166, 0.2948, 0.0425], ["O", "2i", 0.2384, 0.2466, 0.4485], ["O", "2i", 0.2746, 0.6869, 0.2613], ["O", "2i", 0.3109, 0.8099, 0.7642]]}}, "values": {"formation_energy_eV_per_atom": -2.324, "energy_above_hull_meV_per_atom": 30, "band_gap_eV": 3.65, "gap_is_direct": false, "least_direct_gap_eV": 3.68, "density_g_per_cm3": 3.13, "volume_Å3_per_atom": 9.48, "magnetic_order": "antiferromagnetic", "kind_of_order_is_decided_in_this_method": true, "net_moment_μB_per_formula_unit": 0.0, "dimensions_of_bonding": 3, "is_polar": false, "nearest_neighbours_Å": {"H–O": 1.2, "P–O": 1.53, "Li–O": 1.94, "Fe–O": 2.04}, "neighbours": {"Li1": "6 O (2 at 2.08, 2 at 2.15 and 2 at 2.28 Å) [LiO₆ octahedron, angles 86 to 94°]", "Li2": "4 O (2 at 1.94, 1 at 1.99 and 1 at 2.22 Å) [LiO₄, with angles of 85 to 139°; 1 more O at 2.70 Å]", "Fe": "6 O (2 at 2.04, 2 at 2.19 and 2 at 2.22 Å) [FeO₆ octahedron, angles 84 to 96°]", "H": "2 O at 1.20 Å (180° apart)", "P": "4 O (2 at 1.53, 1 at 1.54 and 1 at 1.58 Å)", "O1": "1 H at 1.20 Å, 1 P at 1.58 Å and 2 Li at 1.99 and 2.15 Å", "O2": "1 P at 1.53 Å, 1 Li at 1.94 Å and 1 Fe at 2.04 Å", "O3": "1 P at 1.54 Å, 2 Li at 1.94 and 2.28 Å and 1 Fe at 2.22 Å", "O4": "1 P at 1.53 Å, 2 Li at 2.08 and 2.22 Å and 1 Fe at 2.19 Å"}, "shortest_distances_of_other_pairs_Å": {"Li–Li": 2.96, "Li–Fe": 2.96}, "lowest_mixture_of_other_formulas": [{"formula": "LiFePO4", "space_group": "Pnma", "share_of_atoms": 0.467, "formation_energy_eV_per_atom": -2.363, "structure_is_from": "the Materials Project"}, {"formula": "Li3PO4", "space_group": "Pmn2_1", "share_of_atoms": 0.267, "formation_energy_eV_per_atom": -2.662, "structure_is_from": "the Materials Project"}, {"formula": "LiH2PO4", "space_group": "Pna2_1", "share_of_atoms": 0.267, "formation_energy_eV_per_atom": -2.031, "structure_is_from": "the Materials Project"}], "energy_above_that_mixture_meV_per_atom": 30}, "notes_on_the_results": {"notes": ["The lowest orders that were compared lie within 1 meV per magnetic atom of each other, so in this method the crystal would order only below about 10 K, if at all, unless other pairs of spins couple more strongly.", "Through its 6 O, Li1 shares edges with 2 Li and 2 Fe, and corners with 2 Li (Li–O–Li 101°) and 6 P. Through its 4 O, Li2 shares edges with 1 Li and 1 Fe, and corners with 1 Li (Li–O–Li 101°), 1 Fe and 4 P. Through its 6 O, Fe shares edges with 4 Li, and corners with 2 Li and 6 P. Through its 4 O, P shares corners with 7 Li and 3 Fe.", "Occupations of the d shells' natural orbitals, out of 1 for each spin, with U = 2.5 eV on Fe: Fe, majority 1.00 × 3, 0.99 × 2 and minority 0.99, 0.11, 0.07, 0.03 × 2.", "The electrons with a U may settle in several states, and this is the lowest that a search found in this cell."]}, "run_times": {"relaxation_and_ground_state": ["The learned potential PET-OMat, first guess at the structure, which DFT may not use (15 atoms): 11 s on 4 vCPUs (AMD EPYC).", "r²SCAN+U single point, 17 runs: from 8 s (15 atoms, 48 k-points, spin-polarised, light settings) to 98 s (30 atoms, 160 k-points, spin-polarised) on 4 vCPUs, summing to 7.7 min.", "r²SCAN+U single point, 3 runs (spin-polarised): from 4 s (30 atoms, 24 k-points, light settings) to 13 s (15 atoms, 280 k-points) on 16 vCPUs (AMD EPYC), summing to 27 s.", "r²SCAN+U search for the lowest filling of the orbitals, 2 runs (spin-polarised, light settings): 15 s (15 atoms, 3×3×3 k-mesh) and 21 s (30 atoms, 12 k-points) on 4 vCPUs (Intel Xeon 6975P-C).", "r²SCAN+U relaxation (15 atoms, 64 k-points, spin-polarised, 7 steps): 70 s on 4 vCPUs (Intel Xeon).", "r²SCAN+U single point with band energies, 2 runs (30 atoms, 160 k-points, spin-polarised): 36 s (bands at 38 k-points) and 64 s (bands at 149 k-points) on 16 vCPUs.", "Together these used 73 vCPU-minutes."]}}